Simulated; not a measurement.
{"formula": "La2AgO4", "space_group": "I4/mmm", "property": "orbital make-up of the electronic states", "method": {"name": "r²SCAN, with Löwdin's projections of the states", "program": "our DFT code", "known_error": "In our tests on 61 crystals, our DFT code and VASP agreed within 0.05 eV on a centre and 1 point on a share nine times in ten, but another choice of orbitals often changes a share by 10 to 60% of itself, and typically moves a centre by 0.1 eV, or by 0.3 for an early metal's d and 0.7 for a metal's p."}, "notes": ["Our DFT code projects the states on free atoms' orbitals, made orthogonal by Löwdin's method, and our own script averages over energy, so counts and shares are approximate.", "A shell's centre is the mean energy of the middle 80% of its filled states, over all its element's atoms, and its marks are the means around their 10% and 90% points. Its count includes its share of the bonds, so a formally empty shell has one too.", "What a shell has below the lowest energy that is counted, as in the 2s bands of N, O and F, is left out, so its count can be short.", "Energies are from the Fermi level, and states are counted down to −12 eV. A shell may have gaps between its marks, so its centre is a mean and needn't be a level. Weight in a distant band can pull a mark far out, and the centre too.", "Densities of states are of both spins, and are converged to about 5%, except beside narrow peaks and in dips. Those at the Fermi level are averaged over about 0.1 eV, so beside a steep edge they take in its tail.", "The rest of the states lies in shells that aren't named, such as most elements' outer s, or in no orbital, as between the atoms. Most metals' empty p shells aren't projected on, so their neighbours' counts and shares take in part of that weight.", "The d shell of La is wide enough to take in part of the neighbours' states, so its weight in the filled states and at the Fermi level can be too high.", "The f shell of La is empty in the free atom, so its count is mixed in from other states, and its weight in the filled states and at the Fermi level depends much on the projection."], "caution": "The crystal's structure or ground state is in some doubt; see the notes after the results.", "structure": {"cell": {"a": 4.155, "c": 12.364}, "sites": [["Ag", "2a", 0, 0, 0], ["La", "4e", 0, 0, 0.349], ["O", "4c", 0, 0.5, 0], ["O", "4d", 0, 0.5, 0.25]], "relaxed_in": "r²SCAN", "starting_structure": "a calculated one from the Alexandria database"}, "values": {"filled_shells": {"Ag 4d": {"electrons_per_atom": 9.3, "centre_eV": -4.31, "lower_mark_eV": -6.0, "upper_mark_eV": -1.7}, "La 5d": {"electrons_per_atom": 1.2, "centre_eV": -2.87, "lower_mark_eV": -4.5, "upper_mark_eV": -1.8}, "La 4f": {"electrons_per_atom": 0.2, "centre_eV": -1.96, "lower_mark_eV": -3.2, "upper_mark_eV": -1.2}, "O 2p": {"electrons_per_atom": 4.8, "centre_eV": -2.47, "lower_mark_eV": -5.1, "upper_mark_eV": -1.3}}, "states_at_the_fermi_level_per_eV_per_atom": 0.078, "mean_states_per_eV_per_atom_in_ranges_from_the_fermi_level": {"−1.5 to 0 eV": 0.47, "−0.3 to 0 eV": 0.09, "0 to 0.3 eV": 0.073, "0 to 1.5 eV": 0.062}, "shares_at_the_fermi_level_percent": {"O 2p": 47, "Ag 4d": 39, "La 5d": 1, "La 4f": 1, "the rest": 12}, "states_at_the_fermi_level_per_eV_per_atom_of_its_element": {"Ag 4d": 0.21, "La 5d": 0.003, "La 4f": 0.001, "O 2p": 0.064}}, "ground_state": {"method": "r²SCAN", "program": "our DFT code", "energy_above_hull_meV_per_atom": 0, "magnetic_order": "none"}, "notes_on_the_results": {"notes": ["Within 1.5 eV of the Fermi level the density of states, per eV and atom and averaged over about 0.1 eV, is highest (1.56) at −1.25 eV. Within 1.5 eV of the Fermi level it is lowest (0.050) at the upper end of that range.", "The remaining notes are on the crystal's structure and ground state.", "By the formula's charges, there are holes on its Ag or its anions, which r²SCAN may spread too far. So the real crystal may have moments or a gap, as most other salts with such holes do in our calculations."]}, "run_times": {"this_property": ["Our DFT code, r²SCAN single point with density of states (7 atoms, 9×9×9 k-mesh, 17×17×17 k-mesh for the density of states): 11 s on 16 vCPUs (AMD EPYC)."]}}